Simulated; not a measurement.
{"formula": "V4W5Mo", "space_group": "P4/mmm", "property": "plasma frequency and Fermi velocity", "method": {"name": "r²SCAN", "program": "The DFT code and BoltzTraP2 26.3.1", "known_error": "In our tests on 28 metals, its plasma frequencies missed the measured ones by 13% in the median and were mostly too high, most of all in the magnets Fe and FeSn, at 1.7 and 2.6 times the measured."}, "notes": ["BoltzTraP2 interpolated the bands from 2277 irreducible k-points. The sums over the Fermi surface are at 300 K, without spin–orbit coupling. The plasma frequency is Drude's, unscreened. All electrons are taken to have one mean free path λ, which isn't calculated. Correlations that make electrons heavier are left out."], "structure": {"cell": {"a": 3.089, "c": 15.398}, "sites": [["V", "2g", 0, 0, 0.099], ["V", "2g", 0, 0, 0.297], ["W", "1c", 0.5, 0.5, 0], ["W", "2h", 0.5, 0.5, 0.1983], ["W", "2h", 0.5, 0.5, 0.3966], ["Mo", "1b", 0, 0, 0.5]], "relaxed_in": "r²SCAN", "starting_structure": "a calculated one from the Alexandria database"}, "values": {"plasma_frequency_eV": 6.86, "rms_fermi_velocity_1e5_m_per_s": 6.83, "resistivity_times_mean_free_path_1e-16_ohm_m2": 7.98, "lowest_plasma_frequency_eV": 6.27, "highest_plasma_frequency_eV": 7.13, "resistivity_times_mean_free_path_along_best_axis_1e-16_ohm_m2": 7.26, "resistivity_times_mean_free_path_along_worst_axis_1e-16_ohm_m2": 9.96}, "ground_state": {"method": "r²SCAN", "program": "dft", "energy_above_hull_meV_per_atom": 19, "magnetic_order": "none"}, "notes_on_the_results": {"notes": ["The plasma frequency is 7.13 eV in the ab plane and 6.27 along c, with a root mean square of 6.86. On their own k-mesh, these sums have 0.57 states per eV and atom at the Fermi level.", "The resistivity times λ is 7.26 × 10⁻¹⁶ Ω m² in the ab plane and 9.96 along c, with a harmonic mean of 7.98."]}, "run_times": {"this_property": ["r²SCAN single point with band energies (10 atoms, 324 k-points, bands at 63 k-points): 16 s on 4 vCPUs (AMD EPYC).", "r²SCAN single point with band energies, 9 runs (10 atoms, 324 k-points): from 8 s (bands at 144 k-points) to 26 s (bands at 1,138 k-points) on 16 vCPUs (AMD EPYC), summing to 2.5 min.", "BoltzTraP2, band interpolation and Boltzmann transport, 5 runs (10 atoms, 13 bands): from 7 s (63 irreducible k-points) to 41 s (2,277 irreducible k-points) on 4 vCPUs (AMD EPYC), summing to 82 s.", "Together these used 46 vCPU-minutes."]}}